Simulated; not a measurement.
{"formula": "Ga4As3N", "space_group": "P-43m", "property": "pair of antisites", "of": {"defect": "As and Ga on each other's sites", "charge": 0}, "method": {"name": "r²SCAN supercell, relaxed in a fixed cell", "program": "dft", "known_error": "It wasn't checked against measurement; in seven tests a larger cell changed it by up to 0.34 eV, and may change it by more where the two atoms aren't neighbours or leave their sites."}, "notes": ["Two nearby atoms of unlike elements, from among As and Ga, were exchanged in a supercell of 48 atoms that repeats every 9.3 Å, and all atoms were relaxed in the fixed cell."], "caution": "The crystal's structure or ground state is in some doubt; see the notes after the results.", "values": {"energy_to_exchange_two_nearby_atoms_eV": 2.47}, "structure": {"cell": {"a": 5.374}, "sites": [["Ga", "4e", 0.2226, 0.2226, 0.2226], ["As", "3c", 0, 0.5, 0.5], ["N", "1a", 0, 0, 0]], "relaxed_in": "r²SCAN", "starting_structure": "an ordered model of a disordered alloy, made by putting other elements into a structure from the Materials Project or the Crystallography Open Database and relaxing it with the learned potential PET-OMat"}, "ground_state": {"method": "r²SCAN", "program": "dft", "energy_above_hull_meV_per_atom": 221, "magnetic_order": "none"}, "notes_on_the_results": {"notes": ["The pair is As–Ga (2.42 Å), whose exchange takes 2.47 eV.", "The mean distance to the atoms that were nearest to each site goes from 2.42 to 2.44 Å with Ga on As's site (1 As and 3 Ga) and from 2.07 to 2.88 Å with As on Ga's site (1 N).", "A learned potential (PET-OMat) gave DFT its first guess, and found no other low minimum by pushing the atoms around this pair, leaving aside any in which it goes back.", "The remaining notes are on the crystal's structure and ground state.", "The ground state's bands, in r²SCAN, touch or overlap only slightly, and that functional can close a real gap."]}, "run_times": {"this_property": ["The learned potential PET-OMat, relaxations of a supercell with an antisite pair (48 atoms, 1 defect position): 25 s on 16 vCPUs (AMD EPYC).", "r²SCAN relaxation in a fixed cell, 2 runs (48 atoms, 18 k-points): 59 s (5 steps) and 2.1 min (11 steps) on 16 vCPUs (AMD EPYC).", "r²SCAN single point, 2 runs: 34 s (8 atoms, 1,152 k-points) and 4.7 min (48 atoms, 192 k-points) on 16 vCPUs (AMD EPYC).", "r²SCAN single point (8 atoms, 108 k-points): 6 s on 4 vCPUs (AMD EPYC).", "Together these used 2.4 vCPU-hours.", "Its runs, timed or not, include those on the perfect crystal."]}}